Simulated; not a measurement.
{"formula": "NaAgSbBr6", "space_group": "P312", "property": "relaxed structure and formation energy", "method": {"name": "r²SCAN+rVV10", "program": "dft"}, "notes": ["A learned potential took the relaxation's first steps, and DFT finished it. No distortion of lower symmetry was looked for, except any that an order of spins or orbitals brings, so the crystal may be unstable against one.", "The values with spin–orbit coupling rest on a further run, with no atom moved and the spins started along c. All the others leave it out.", "The hull is built from a list of measured and predicted phases of these elements, in the same method. Most of those were relaxed by a learned potential and then loosely by DFT, which in a few left the potential's cell as it was.", "In our tests the cohesive energies of 22 transition metals missed by 0.4 eV per atom on average, and a compound carries its elements' errors in proportion.", "The states at the Fermi level are averaged over about 0.1 eV.", "The formation energy is relative to bcc Na, fcc Ag, rhombohedral Sb and solid Br₂.", "Our list of phases has no other structure of this formula, so none was compared.", "Without a U, r²SCAN+rVV10 can turn an insulating oxide or halide with moments into a metal.", "r²SCAN+rVV10 can give a metal moments that are too large, or that the real one lacks, and can choose the wrong order."], "caution": "Some of these results are doubtful; see the notes after them.", "values": {"formation_energy_eV_per_atom": -0.752, "energy_above_hull_meV_per_atom": 53, "cohesive_energy_eV_per_atom": 2.53, "band_gap_eV": 0.0, "states_at_fermi_level_per_eV_per_atom": 0.59, "unenhanced_sommerfeld_coefficient_mJ_per_K2_per_mol_of_atoms": 1.39, "density_g_per_cm3": 4.48, "volume_Å3_per_atom": 30.16, "magnetic_order": "ferromagnetic", "kind_of_order_is_decided_in_this_method": false, "net_moment_μB_per_formula_unit": 0.7, "formation_energy_with_spin_orbit_eV_per_atom": -0.748, "band_gap_with_spin_orbit_eV": 0.0, "states_at_fermi_level_with_spin_orbit_per_eV_per_atom": 0.54, "dimensions_of_bonding": 3, "is_polar": false, "nearest_neighbours_Å": {"Sb–Br": 2.71, "Ag–Br": 2.82, "Na–Br": 2.95}, "neighbours": {"Na": "6 Br at 2.95 Å [NaBr₆ octahedron, angles 85 to 93°]", "Ag": "6 Br at 2.82 Å [AgBr₆ octahedron, angles 84 to 92°]", "Sb": "6 Br at 2.71 Å [SbBr₆ octahedron]", "Br": "1 Sb at 2.71 Å, 1 Ag at 2.82 Å and 1 Na at 2.95 Å"}, "lowest_mixture_of_other_formulas": [{"formula": "NaSbBr6", "space_group": "P4_2/m", "share_of_atoms": 0.356, "formation_energy_eV_per_atom": -0.803, "structure_is_by_analogy": true}, {"formula": "SbBr3", "space_group": "Pnma", "share_of_atoms": 0.267, "formation_energy_eV_per_atom": -0.663, "structure_is_from": "the Materials Project"}, {"formula": "Ag5Br6", "space_group": "C2/m", "share_of_atoms": 0.244, "formation_energy_eV_per_atom": -0.418, "structure_is_from": "Alexandria"}, {"formula": "NaBr", "space_group": "Fm-3m", "share_of_atoms": 0.133, "formation_energy_eV_per_atom": -1.8, "structure_is_from": "the Materials Project"}], "energy_above_that_mixture_meV_per_atom": 53}, "structure": {"cell": {"a": 7.009, "c": 6.382}, "sites": [["Na", "1a", 0, 0, 0], ["Ag", "1d", "1/3", "2/3", 0.5], ["Sb", "1f", "2/3", "1/3", 0.5], ["Br", "6l", 0.358, 0.013, 0.7459]], "relaxed_in": "r²SCAN+rVV10", "before_relaxation": {"source": "a calculated one from the Alexandria database", "space_group": "P312", "cell": {"a": 7.172, "c": 6.596}, "sites": [["Na", "1a", 0, 0, 0], ["Ag", "1d", "1/3", "2/3", 0.5], ["Sb", "1f", "2/3", "1/3", 0.5], ["Br", "6l", 0.3615, 0.01, 0.7413]]}}, "notes_on_the_results": {"notes": ["Through its 6 Br, Na shares corners with 6 Ag and 6 Sb. Through its 6 Br, Ag shares edges with 3 Sb, and corners with 6 Na. Through its 6 Br, Sb shares edges with 3 Ag, and corners with 6 Na.", "The magnetic order is undecided, since no order with opposed spins was tried."], "on_the_method": {"known_error": "On compounds with a large volume per atom in our tests, it missed measured formation enthalpies by 0.06 eV per atom and volumes by 1.7% on average. Its competing phases and elements may have used any of our builds. Put on one zero, their energies agreed within 0.13 meV per atom in nine of ten, but about one magnetic run in fifty ended in another state."}}, "run_times": {"relaxation_and_ground_state": ["The learned potential PET-MAD, first guess at the structure, which DFT may not use (9 atoms): 16 s on 4 vCPUs (Intel Xeon).", "r²SCAN+rVV10 single point, 4 runs (9 atoms): from 13 s (150 k-points, light settings) to 42 s (150 k-points, spin-polarised, light settings) on 4 vCPUs (Intel Xeon), summing to 1.9 min.", "r²SCAN+rVV10 single point, 2 runs (9 atoms, 392 k-points): 12 s and 23 s (spin-polarised) on 16 vCPUs (Intel Xeon).", "r²SCAN+rVV10 relaxation (9 atoms, 150 k-points, spin-polarised, 6 steps): 26 s on 16 vCPUs (Intel Xeon).", "r²SCAN+rVV10 single point with band energies, 3 runs (9 atoms, 392 k-points, spin-polarised): from 21 s (bands at 135 k-points) to 38 s (bands at 27 k-points) on 16 vCPUs (Intel Xeon), summing to 85 s.", "r²SCAN+rVV10 single point with density of states (9 atoms, 80 k-points, 640-point k-mesh for the density of states, spin-polarised): 23 s on 16 vCPUs (Intel Xeon).", "r²SCAN+rVV10+SOC single point with density of states (9 atoms, 80 k-points, 640-point k-mesh for the density of states): 68 s on 16 vCPUs (Intel Xeon).", "Together these used 72 vCPU-minutes."]}}